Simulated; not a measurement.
{"formula": "CaMgSi2O6", "space_group": "C2/c", "property": "the elastic constants, and the bulk, shear and Young's moduli", "method": {"name": "small strains, starting from the crystal as relaxed in revPBE", "program": "our DFT code", "run_in": "revPBE", "as_run": ["Our DFT code strained the relaxed crystal, in revPBE."], "by_quantity": ["bulk modulus: revPBE, Hill's mean"], "in_general": "The cell is strained slightly along each independent direction, its atoms are relaxed, and the elastic constants are read from the stresses, in the ground state's own method and magnetic order. The moduli are Hill's means for a dense polycrystal at 0 K. They say how a perfect crystal gives at first, and nothing of when it yields or breaks. Our DFT code, VASP or ABINIT gives the forces and stresses, and our own scripts fit the constants to them. Outside our DFT code they also relax the atoms, and they correct VASP's stress for its cutoff."}, "notes": ["Our DFT code strained the relaxed crystal, in revPBE."], "values": {"bulk_modulus_in_GPa": 88, "shear_modulus_in_GPa": 59, "Young's_modulus_in_GPa": 144}, "structure": {"cell": {"a": 9.991, "b": 9.136, "c": 5.383, "beta": 106.94}, "sites": [["Ca", "4e", 0, 0.2033, 0.25], ["Mg", "4e", 0, 0.5941, 0.25], ["Si", "8f", 0.2139, 0.0922, 0.7644], ["O", "8f", 0.1159, 0.4123, 0.1434], ["O", "8f", 0.1368, 0.2469, 0.6808], ["O", "8f", 0.1515, 0.0121, -0.0086]], "relaxed_in": "revPBE", "starting_structure": "a measured one from the Crystallography Open Database"}, "notes_on_the_results": {"notes": ["Elastic constants in GPa (atoms relaxed under strains of about 1%, x along a and y in the plane of a and b): C₁₁ = 164, C₁₂ = 52.5, C₁₃ = 44.1, C₂₂ = 146, C₂₃ = 51.5, C₃₃ = 240, C₄₄ = 69.2, C₅₅ = 47.6, C₆₆ = 54.8, C₁₅ = 25.8, C₂₅ = 15.1, C₃₅ = 21.8, C₄₆ = 9.5.", "A polycrystal, by Hill's mean: bulk modulus 88.2 GPa, shear modulus 58.5 GPa, Young's modulus 144 GPa, Poisson's ratio 0.23."]}, "run_times": {"this_calculation": ["Our DFT code, revPBE relaxation in a fixed cell for the elastic constants, 9 runs (20 atoms, 90 k-points): from 7 s (3 steps) to 27 s (8 steps) on 16 vCPUs, summing to 2.9 min."]}}